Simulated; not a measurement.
{"formula": "AgMg2GaTe4", "space_group": "I-42m", "property": "surface energy and band edges", "of": {"face": "(1 1 0)", "terminations": ["Te, with 2 Mg at 0.11 Å beneath it as cut", "AgGaTe2, with Te at 2.16 Å beneath it as cut"]}, "method": {"name": "r²SCAN+rVV10 on a slab, with HSE06 for the band edges that are marked so", "program": "dft", "known_error": "In our tests on ten faces, ionisation energies were on average 0.4 eV off in HSE06 and 0.8 in r²SCAN, and up to 1.1 and 1.7 too low (MgO), and seven faces' affinities 0.3 and 0.4 eV off on average, and up to 0.9 and 1.2; the surface energy is untested."}, "notes": ["The cut breaks 3.6 Mg–Te (2.78 Å), 1.8 Ag–Te (2.80 Å) and 1.8 Ga–Te (2.63 Å) bonds per nm², for the two new faces together.", "The slab's two sides differ, so its energy and stress are their means, and any pair of numbers is in the order of the terminations.", "The slab is bare and stoichiometric. A learned potential (PET-OMat) chose its cut and starting positions, from which r²SCAN+rVV10 relaxed it, with its middle held. A reconstruction may have been missed.", "The remaining notes are on the crystal's structure and ground state.", "r²SCAN+rVV10 puts Cu's and Ag's filled d levels too high, so such a compound's gap is typically 0.6 to 1.1 eV too narrow, and can close.", "With spin–orbit coupling a gap in r²SCAN+rVV10 is usually too narrow, so it needn't be nearer the real one than the gap without."], "values": {"mean_surface_energy_J_per_m2": 0.43, "ionisation_energy_eV": [5.66, 5.68], "electron_affinity_eV": [3.91, 3.93], "ionisation_energy_hse06_eV": [5.94, 5.93], "electron_affinity_hse06_eV": [3.76, 3.75], "mean_tensile_surface_stress_averaged_over_directions_N_per_m": 0.4, "outer_atoms_move_out_from_slab_middle_A": [{"Te": 0.42}, {"Ag": -0.64, "Ga": -0.59, "Te": 0.21}]}, "structure": {"cell": {"a": 6.403, "c": 12.398}, "sites": [["Ag", "2a", 0, 0, 0], ["Mg", "4d", 0, 0.5, 0.25], ["Ga", "2b", 0, 0, 0.5], ["Te", "8i", 0.2383, 0.2383, 0.3792]], "relaxed_in": "r²SCAN+rVV10", "starting_structure": "a calculated one from the Alexandria database", "slab": {"atoms": 40, "thickness_A": 22.6, "surface_cell": {"a": 7.68, "b": 7.68, "gamma": 107.7}}}, "ground_state": {"method": "r²SCAN+rVV10", "program": "dft", "energy_above_hull_meV_per_atom": 15, "magnetic_order": "none"}, "notes_on_the_results": {"notes": ["The values leave out spin–orbit coupling, which takes the crystal's gap from 1.75 to 1.55 eV, and can move both band edges."]}, "run_times": {"this_property": ["The learned potential PET-OMat, first guess at the structure, which DFT may not use (8 atoms): 7 s on 4 vCPUs (Intel Xeon).", "The learned potential PET-OMat, screening and relaxations of candidate slabs, 3 runs (at most 128 atoms): from 52 s (1 face) to 5.4 min (13 faces) on 16 vCPUs (AMD EPYC), summing to 7.5 min.", "r²SCAN+rVV10 single point, 7 runs (cell with vacuum): from 14 s (24 atoms, 9 k-points) to 90 s (64 atoms, 8 k-points) on 16 vCPUs (AMD EPYC), summing to 3.6 min.", "r²SCAN+rVV10 single point, 6 runs: from 8 s (8 atoms, 54 k-points) to 6.2 min (48 atoms, 8 k-points, cell with vacuum) on 4 vCPUs, summing to 8.2 min.", "r²SCAN+rVV10 relaxation in a fixed cell, 5 runs (cell with vacuum): from 21 s (24 atoms, 9 k-points, 5 steps) to 99 s (48 atoms, 6 k-points, 5 steps) on 16 vCPUs, summing to 4.6 min.", "r²SCAN+rVV10 relaxation in a fixed cell (24 atoms, 9 k-points, cell with vacuum, 5 steps): 35 s on 4 vCPUs (AMD EPYC 9R45).", "r²SCAN+rVV10 single point with band energies, 3 runs (cell with vacuum): from 42 s (32 atoms, 16 k-points, bands at 16 k-points) to 2.5 min (64 atoms, 8 k-points, bands at 14 k-points) on 16 vCPUs (AMD EPYC), summing to 4.4 min.", "r²SCAN+rVV10 single point with band energies, 2 runs (8 atoms, bands at 1 k-point): 8 s (32 k-points) and 10 s (75 k-points) on 4 vCPUs (AMD EPYC).", "HSE06 single point with band energies (8 atoms, 75 k-points, bands at 2 k-points): 39 s on 16 vCPUs (AMD EPYC).", "HSE06 single point, 2 runs (24 atoms, 4 k-points, cell with vacuum): 7.1 to 7.2 min each on 16 vCPUs (AMD EPYC).", "HSE06 single point (48 atoms, 2 k-points, cell with vacuum): 84 min on 32 vCPUs (Intel Xeon).", "Together these used 55 vCPU-hours.", "These runs were for 3 cuts of its faces together."]}}